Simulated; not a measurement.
{"title": "On β-ZrF₄(-111), Al(C₂H₅)₃ hands one C₂H₅ to one Zr atom, and leaves with one of the surface's halogen atoms", "sort": "barrier of a ligand exchange", "process": "A model of a step in thermal atomic layer etching. Materials and reagents are varied systematically, so this pair needn't be a known or workable etch.", "equation": "F* + Al(C₂H₅)₃ → C₂H₅* + AlF(C₂H₅)₂", "notation": "A star marks what is bound to the surface. Each gas is the one written molecule, though some would condense or form dimers, as those of Al and Ga do strongly.", "surface": "β-ZrF₄(-111). The reacting atom is one of the top Zr atoms, chosen for its low coordination. It starts with 6 F as neighbours, of which 1 F is terminal. Only paths that hand the ligand to that atom were searched.", "series": [{"series": "On fluorides and fluorinated surfaces, Al(C₂H₅)₃ hands one C₂H₅ to a metal atom, and leaves with one of the surface's halogen atoms", "what_changes": "the surface", "here": "β-ZrF₄(-111)"}, {"series": "On surfaces of ZrF₄, Al(C₂H₅)₃ hands one C₂H₅ to a metal atom, and leaves with one of the surface's halogen atoms", "what_changes": "the face or the site", "here": "β-ZrF₄(-111)"}, {"series": "On β-ZrF₄(-111), AlL₃ hands one L to one Zr atom, and leaves with one of the surface's halogen atoms", "what_changes": "the ligand L", "here": "C₂H₅"}], "method": {"slab": "The slab was cut from the crystal, at r²SCAN+rVV10's lattice, as a stoichiometric and nonpolar one whose ending the learned potential PET-MAD chose. Both its sides were relaxed in r²SCAN+rVV10 before its lowest atoms were held. For this record DFT relaxed all but the 40 held atoms of the slab's 135 (Zr₂₇F₁₀₈), in a periodic cell of 12.59 by 15.35 Å at 112° (1.80 nm²) that is 27.5 Å high.", "dft": "Plane-wave PAW DFT, with a cutoff of 570 eV (around which the plane waves fade out), the Γ point alone, Gaussian smearing of 0.02 eV and a dipole correction. Each gas is one molecule in a box, at the same cutoff. Structures were converged on r²SCAN+rVV10's own forces, to 0.03 eV/Å unless a doubt says otherwise, by our optimiser, in which a learned potential only chooses the next point. Each energy is then a single point with a search for lower electronic states, magnetic ones included. The values in HSE06-D3(BJ), rev-vdW-DF2, RPBE and ωB97M-V are such single points on r²SCAN+rVV10's structures, and not those methods' own minima or saddles. RPBE has no dispersion term, so can put a state that dispersion binds, as it does a large adsorbed molecule, far too high.", "search": "Paths were searched with the potential PET-MAD (PET-MAD-S 1.6, learned from r²SCAN without spin), with D3(BJ) added. From 45 choices of reacting atoms it relaxed 224 poses with the bonds half made, tried to climb from 44 of them to saddles, and drove the bonds from 20 other starts, and found 14 paths, repeats included. The choices were of these sorts: Al goes to a terminal F of the same Zr atom; Al goes to a terminal F that isn't bonded to that Zr atom; Al goes to a bridging F of the same Zr atom. 4 of the lowest paths were then tried in DFT. The record gives one that runs downhill from the gas if there is one, and otherwise the lowest, preferring those without side reactions. Each saddle has a negative curvature in DFT, and was followed down on both sides. A lower path, or another reaction altogether, may exist. Any barrier between the gas and the path's start wasn't searched for in DFT. Where a path's products lie above its saddle, it was ranked mostly by their energy in the potential. The potential also searched for deeper bound states, from about 30 starts in which the ligand had already passed.", "zero_point_terms": "They are harmonic, from the vibrations of 14 atoms at and around the reacting bonds, with all the others held. None is given for a value whose free molecule isn't wholly among those atoms.", "warnings": "The optimiser's points go through the program's interface for dynamics, which can warn of a trajectory's energy whenever the search jumps to an unrelated structure. A real change of electronic state at a given structure shows against its single point, and is then listed as a doubt."}, "known_errors": ["This sort missed our check against the temperatures at which chlorosilanes begin to exchange Cl for F on fluoride powders, which tests only an order. Over 14 cases, the path's highest point over the free reagent in r²SCAN+rVV10 put 16 of 22 like pairs (73%) in the measured order, where the mark was 75% and chance gives 50%. No other reagent or sort of surface was tested. Si(CH₃)₄, which doesn't react, lay above SiCl₄ on 5 of the 5 fluorides that have both values, where the mark was 5 of 6. No single step's measured barrier was found.", "A search with twice the effort and another seed led DFT to a highest saddle or a product over 0.1 eV lower in 8 of 28 repeated cases (by up to 1.19 eV), and to another sort of outcome in 3. On bare oxides alone, it found a lower one in 4 of 7. A finer k-mesh changed 14 cases' energies by 0.003 eV on average (0.4% of their mean size), and by at most 0.01.", "Molecules and crystals passed our check of the changes between like cases, against measured or tabulated enthalpies, which include the vibrations that these energies lack. r²SCAN+rVV10's mean errors, with their shares of the enthalpies' mean size, were 0.17 eV (5%) for 19 sublimations of halides, 0.10 eV (9%) for 13 gaseous dimers and adducts, 0.31 eV (33%) for 9 gas reactions that each exchange two to four F for Cl (half of it from InF₃ alone) and 0.33 eV (35%) for 4 reactions that form gaseous acetylacetonates. In the first two groups its values mostly lie above the enthalpies. On r²SCAN+rVV10's structures the four shares were 4, 8, 50 and 52% in HSE06-D3(BJ); 11, 10, 39 and 46% in rev-vdW-DF2; 43, 42, 41 and 53% in RPBE; 4, 5, 35 and 24% in ωB97M-V.", "Energies are electronic ones, extrapolated to no smearing, with no zero-point, thermal or entropy terms and no spin–orbit coupling. They hold for this slab and coverage, and the slab's size wasn't varied for this case."], "doubts": ["Some of these results are doubtful; see the notes after them."], "reacting_bonds": {"site_and_mechanism": "Al goes to a terminal F of the same Zr atom", "bonds_to_form": ["C144–Zr17", "Al136–F112"], "bonds_to_break": ["Al136–C144"], "bonds_free_to_break_or_stay": ["F112–Zr17"]}, "outcome": "Two saddles were found on the path. This path's largest rise is from the path's start to the products apart. Off this path, a larger rise is the leaving molecule's desorption (with any later settling of the surface), after the exchange, from the most strongly bound state that a separate search found.", "values": [{"quantity": "barrier", "definition": "The energy of saddle 2 less that of the path's start. It's the path's largest rise from a minimum to a later saddle.", "eV": {"r²SCAN+rVV10": 0.33, "HSE06-D3(BJ)": 0.34, "rev-vdW-DF2": 0.32, "RPBE": 0.45, "ωB97M-V": 0.28}, "agreement": "The slab's 4 methods with dispersion span 0.06 eV, or 18% of r²SCAN+rVV10's value.", "zero_point_term_to_add_eV": {"r²SCAN+rVV10": -0.02}}, {"quantity": "saddle's energy from the gas", "definition": "The energy of saddle 2 less that of the reactants apart. It's negative where the saddle lies below the gas's level.", "eV": {"r²SCAN+rVV10": -0.77, "HSE06-D3(BJ)": -0.66, "rev-vdW-DF2": -0.45, "RPBE": 0.75, "ωB97M-V": -0.73}, "agreement": "The slab's 4 methods with dispersion agree on the sign, and span 0.32 eV, or 42% of r²SCAN+rVV10's value. RPBE, without dispersion, has the opposite sign to r²SCAN+rVV10."}, {"quantity": "reverse barrier", "definition": "The energy of saddle 2 less that of the path's end. It's the largest such rise on the way back from the path's end.", "eV": {"r²SCAN+rVV10": 0.15, "HSE06-D3(BJ)": 0.15, "rev-vdW-DF2": 0.15, "RPBE": 0.16, "ωB97M-V": 0.14}, "agreement": "The slab's 4 methods with dispersion span 0.01 eV, or 7% of r²SCAN+rVV10's value.", "zero_point_term_to_add_eV": {"r²SCAN+rVV10": -0.01}}, {"quantity": "largest rise", "definition": "Each method's own largest rise from one state to a later one, between the reactants and the products, among the path's states that it calculated. In r²SCAN+rVV10 it's from the path's start to the products apart.", "eV": {"r²SCAN+rVV10": 1.2, "HSE06-D3(BJ)": 1.15, "rev-vdW-DF2": 0.95, "RPBE": 0.75, "ωB97M-V": 1.17}, "agreement": "The slab's 4 methods with dispersion span 0.25 eV, or 21% of r²SCAN+rVV10's value."}, {"quantity": "adsorption energy", "definition": "The energy of the path's start less that of the reactants apart. It's negative where the gas binds. That state is a chemically bound adduct, with Al136–F112 formed. Only places near the reacting sites were searched.", "eV": {"r²SCAN+rVV10": -1.1, "HSE06-D3(BJ)": -1.0, "rev-vdW-DF2": -0.77, "RPBE": 0.29, "ωB97M-V": -1.01}, "agreement": "The slab's 4 methods with dispersion agree on the sign, and span 0.33 eV, or 30% of r²SCAN+rVV10's value. RPBE, without dispersion, has the opposite sign to r²SCAN+rVV10."}, {"quantity": "reaction energy", "definition": "The energy of the products apart less that of the reactants apart. It's negative where the step releases energy. The surface after was relaxed from this path's end, and may not be in its lowest form.", "eV": {"r²SCAN+rVV10": 0.1, "HSE06-D3(BJ)": 0.14, "rev-vdW-DF2": 0.17, "RPBE": 0.43, "ωB97M-V": 0.15}, "agreement": "The slab's 4 methods with dispersion agree on the sign, and span 0.07 eV. RPBE, without dispersion, has the same sign as r²SCAN+rVV10."}, {"quantity": "reaction energy before anything leaves", "definition": "The energy of the path's end less that of the reactants apart.", "eV": {"r²SCAN+rVV10": -0.92, "HSE06-D3(BJ)": -0.82, "rev-vdW-DF2": -0.6, "RPBE": 0.59, "ωB97M-V": -0.87}, "agreement": "The slab's 4 methods with dispersion agree on the sign, and span 0.32 eV, or 35% of r²SCAN+rVV10's value. RPBE, without dispersion, has the opposite sign to r²SCAN+rVV10."}, {"quantity": "desorption energy of what leaves", "definition": "The energy of the products apart less that of the path's end. It includes the surface's relaxation afterwards, and no barrier to it was searched for.", "eV": {"r²SCAN+rVV10": 1.02, "HSE06-D3(BJ)": 0.96, "rev-vdW-DF2": 0.78, "RPBE": -0.15, "ωB97M-V": 1.02}, "agreement": "The slab's 4 methods with dispersion agree on the sign, and span 0.24 eV, or 24% of r²SCAN+rVV10's value. RPBE, without dispersion, has the opposite sign to r²SCAN+rVV10."}, {"quantity": "energy of the deepest bound state that a separate search found", "definition": "From the reactants apart. The potential proposed it, and DFT relaxed it. The way into it wasn't calculated. In it the exchange is done, and the molecule that is to leave is still adsorbed. It has the bonds Zr17–F112 2.15, Zr17–C144 2.19, F63–Al136 1.85, F112–Al136 1.79, Al136–C137 1.95 and Al136–C151 1.94 Å.", "eV": {"r²SCAN+rVV10": -1.73, "HSE06-D3(BJ)": -1.59, "rev-vdW-DF2": -1.27, "RPBE": 0.31, "ωB97M-V": -1.65}, "agreement": "The slab's 4 methods with dispersion agree on the sign, and span 0.46 eV, or 27% of r²SCAN+rVV10's value. RPBE, without dispersion, has the opposite sign to r²SCAN+rVV10."}, {"quantity": "rise from that state", "definition": "The energy of the leaving gas and the surface after the step, less that state's. It is the leaving molecule's desorption (with any later settling of the surface), after the exchange, from the most strongly bound state that a separate search found. It matters only if the molecule reaches that state. The other values count from the path's own states.", "eV": {"HSE06-D3(BJ)": 1.73, "rev-vdW-DF2": 1.45, "RPBE": 0.12, "ωB97M-V": 1.8}}], "notes": ["Where two minima follow each other on the path, the saddle between them wasn't located. They can differ in conformation or in bonding.", "The bond Al136–F112 is already made at the path's start, so the reagent is chemically bound there, and any barrier to that bond's forming is unknown.", "No rate is given, since the barrier or the vibrations that were calculated don't support one."], "states": {"about": "All of these are r²SCAN+rVV10's, unless a key names another method. An atom's number is its place in the cell, and a bonded neighbour is any atom within about 1.3 times the sum of the covalent radii, which at a saddle can be a mere contact. Energies count from the surface before the step, with any arriving gas far away. An imaginary wavenumber is from DFT's curvature along a direction that the optimiser's model gave, so its size is a lower limit. Stiff vibrations are the harmonic ones above 1300 cm⁻¹, of the atoms around the reacting bonds alone. A slab's gap and edges are those of the whole thin slab at its k-points, surface states and underside included, so they aren't the material's own. Where a molecule has no bound empty level, its LUMO is a state of its box. The dipole is the whole cell's, and is positive where its positive end is on top.", "in_order": [{"state": "the surface before the step", "is": "a minimum", "lengths_Å": {"F112–Zr17": 1.88}, "bonded_neighbours_Å": {"Zr17": "F112 1.88, F49 1.99, F70 2.06, F61 2.09, F73 2.10, F77 2.11", "F112": "Zr17 1.88"}, "bader_charges_e": {"Zr17": 2.89, "F112": -0.66}, "gap_eV": {"r²SCAN+rVV10": 5.53, "HSE06-D3(BJ)": 7.03}, "band_edges_from_the_vacuum_eV": {"r²SCAN+rVV10": {"highest_filled": -10.1, "lowest_empty": -4.57}, "HSE06-D3(BJ)": {"highest_filled": -11.23, "lowest_empty": -4.21}}, "dipole_e_Å": 0.5}, {"state": "the arriving gas", "is": "a molecule of AlC₆H₁₅", "lengths_Å": {"Al136–C144": 1.96}, "stiff_vibrations_per_cm": [1432, 2979, 3008], "bonded_neighbours_Å": {"Al136": "C151 1.96, C137 1.96, C144 1.96", "C144": "H147 1.10, H146 1.10, C145 1.53, Al136 1.96"}, "bader_charges_e": {"Al136": 2.32, "C144": -0.7}, "homo_lumo_gap_eV": {"r²SCAN+rVV10": 5.06, "HSE06-D3(BJ)": 5.73}}, {"state": "the path's start", "is": "a minimum", "energy_eV": -1.1, "lengths_Å": {"C144–Zr17": 3.84, "Al136–F112": 1.82, "Al136–C144": 1.95, "F112–Zr17": 2.07}, "stiff_vibrations_per_cm": [1439, 2989, 3046], "bonded_neighbours_Å": {"Zr17": "F49 2.04, F112 2.07, F70 2.08, F77 2.10, F73 2.12, F61 2.13, C151 2.47", "F112": "Al136 1.82, Zr17 2.07", "Al136": "F112 1.82, C137 1.95, C144 1.95, C151 2.12", "C144": "H146 1.10, H147 1.10, C145 1.54, Al136 1.95"}, "bader_charges_e": {"Zr17": 2.82, "F112": -0.82, "Al136": 2.41, "C144": -0.7, "sum over the atoms from the gas": 0.28}, "gap_eV": {"r²SCAN+rVV10": 2.07, "HSE06-D3(BJ)": 3.07}, "dipole_e_Å": 0.94, "other_bonds_since_the_reactants": "Zr17–C151 formed"}, {"state": "saddle 1", "is": "a saddle", "energy_eV": -0.95, "lengths_Å": {"C144–Zr17": 2.9, "Al136–F112": 1.8, "Al136–C144": 2.0, "F112–Zr17": 2.1}, "angles_deg": {"Al136–C144–Zr17": 67, "F112–Zr17–C144": 68, "C144–Al136–F112": 99, "Zr17–F112–Al136": 91}, "imaginary_wavenumber_per_cm": 37, "stiff_vibrations_per_cm": [1432, 2997, 3144], "bonded_neighbours_Å": {"Zr17": "F49 2.05, F70 2.08, F112 2.10, F77 2.11, F61 2.11, F73 2.20, C151 2.67", "F112": "Al136 1.80, Zr17 2.10", "Al136": "F112 1.80, C137 1.94, C144 2.00, C151 2.03", "C144": "H146 1.09, H147 1.10, C145 1.55, Al136 2.00"}, "bader_charges_e": {"Zr17": 2.78, "F112": -0.83, "Al136": 2.42, "C144": -0.72}, "gap_eV": {"r²SCAN+rVV10": 2.71, "HSE06-D3(BJ)": 3.66}, "dipole_e_Å": 1.18, "other_bonds_since_the_reactants": "Zr17–C151 formed"}, {"state": "intermediate 1", "is": "a minimum", "energy_eV": -1.07, "lengths_Å": {"C144–Zr17": 2.47, "Al136–F112": 1.82, "Al136–C144": 2.11, "F112–Zr17": 2.09}}, {"state": "intermediate 2", "is": "a minimum", "energy_eV": -1.07, "lengths_Å": {"C144–Zr17": 2.47, "Al136–F112": 1.82, "Al136–C144": 2.11, "F112–Zr17": 2.09}}, {"state": "saddle 2", "is": "a saddle", "energy_eV": -0.77, "lengths_Å": {"C144–Zr17": 2.28, "Al136–F112": 1.75, "Al136–C144": 2.79, "F112–Zr17": 2.17}, "angles_deg": {"Al136–C144–Zr17": 84, "F112–Zr17–C144": 75, "C144–Al136–F112": 69, "Zr17–F112–Al136": 120}, "imaginary_wavenumber_per_cm": 104, "stiff_vibrations_per_cm": [1440, 2988, 3066], "bonded_neighbours_Å": {"Zr17": "F70 2.09, F49 2.10, F73 2.12, F61 2.12, F77 2.13, F112 2.17, C144 2.28", "F112": "Al136 1.75, Zr17 2.17", "Al136": "F112 1.75, C137 1.94, C151 1.94", "C144": "H146 1.09, H147 1.10, C145 1.54, Zr17 2.28"}, "bader_charges_e": {"Zr17": 2.75, "F112": -0.85, "Al136": 2.39, "C144": -0.46}, "gap_eV": {"r²SCAN+rVV10": 2.88, "HSE06-D3(BJ)": 3.88}, "dipole_e_Å": 1.4}, {"state": "the path's end", "is": "a minimum", "energy_eV": -0.92, "lengths_Å": {"C144–Zr17": 2.24, "Al136–F112": 1.74, "Al136–C144": 3.4, "F112–Zr17": 2.18}, "stiff_vibrations_per_cm": [1435, 3013, 3101], "bonded_neighbours_Å": {"Zr17": "F49 2.09, F73 2.11, F70 2.12, F77 2.13, F61 2.14, F112 2.18, C144 2.24", "F112": "Al136 1.74, Zr17 2.18", "Al136": "F112 1.74, C151 1.94, C137 1.94", "C144": "H146 1.09, H147 1.10, C145 1.53, Zr17 2.24"}, "bader_charges_e": {"Zr17": 2.72, "F112": -0.85, "Al136": 2.38, "C144": -0.37}, "gap_eV": {"r²SCAN+rVV10": 2.81, "HSE06-D3(BJ)": 3.82}, "dipole_e_Å": 1.46}, {"state": "the surface after the step", "is": "a minimum", "lengths_Å": {"C144–Zr17": 2.17}, "stiff_vibrations_per_cm": [1428, 3075, 3143], "bonded_neighbours_Å": {"Zr17": "F49 2.00, F73 2.11, F70 2.12, F77 2.12, F61 2.17, C144 2.17, C145 2.61, H149 2.28", "C144": "H147 1.09, H146 1.09, C145 1.52, Zr17 2.17"}, "bader_charges_e": {"Zr17": 2.65, "C144": -0.39}, "gap_eV": {"r²SCAN+rVV10": 2.89, "HSE06-D3(BJ)": 3.91}, "band_edges_from_the_vacuum_eV": {"r²SCAN+rVV10": {"highest_filled": -6.9, "lowest_empty": -4.01}, "HSE06-D3(BJ)": {"highest_filled": -7.54, "lowest_empty": -3.63}}, "dipole_e_Å": 1.05, "other_bonds_since_the_reactants": "Zr17–C145 and Zr17–H149 formed"}, {"state": "the leaving gas", "is": "a molecule of AlC₄H₁₀F", "lengths_Å": {"Al136–F112": 1.66}, "bonded_neighbours_Å": {"F112": "Al136 1.66", "Al136": "F112 1.66, C137 1.95, C151 1.95"}, "bader_charges_e": {"F112": -0.89, "Al136": 2.39}, "homo_lumo_gap_eV": {"r²SCAN+rVV10": 5.49, "HSE06-D3(BJ)": 6.04}}]}, "structures": {"about": "Positions in Å of the reacting groups and the atoms that hold them, with the vacuum along +z. The minima and saddles are r²SCAN+rVV10's. The slab is periodic in its plane, so two bonded atoms may be printed a cell apart.", "the path's start": "Zr17 1.10 2.69 14.85; F49 -0.64 1.65 14.69; F61 -0.17 4.33 14.39; F70 2.47 1.19 14.36; F73 2.75 3.94 14.37; F77 0.85 2.68 12.76; F112 1.22 3.99 16.45; Al136 0.62 2.95 17.82; C137 1.72 3.23 19.40; C138 1.26 4.46 20.20; H139 2.77 3.35 19.11; H140 1.70 2.34 20.04; H141 0.22 4.36 20.53; H142 1.32 5.37 19.60; H143 1.87 4.63 21.09; C144 -1.33 3.12 17.79; C145 -2.02 2.03 18.63; H146 -1.74 3.10 16.78; H147 -1.59 4.11 18.19; H148 -1.69 2.05 19.68; H149 -1.82 1.03 18.25; H150 -3.11 2.15 18.64; C151 1.26 1.20 16.81; C152 2.73 0.88 17.18; H153 0.93 0.52 16.01; H154 0.60 0.81 17.61; H155 3.45 1.53 16.67; H156 2.98 -0.15 16.93; H157 2.91 1.02 18.24", "saddle 1": "Zr17 1.04 2.66 14.91; F49 -0.66 1.54 14.65; F61 -0.09 4.39 14.46; F70 2.44 1.20 14.41; F73 2.66 3.99 14.21; F77 0.79 2.65 12.82; F112 2.11 3.49 16.52; Al136 1.04 2.65 17.71; C137 1.64 2.91 19.54; C138 1.32 4.31 20.06; H139 2.72 2.74 19.57; H140 1.21 2.15 20.20; H141 0.24 4.52 20.06; H142 1.80 5.09 19.46; H143 1.66 4.46 21.09; C144 -0.71 3.38 17.10; C145 -1.63 2.69 18.14; H146 -1.23 3.30 16.15; H147 -0.65 4.46 17.30; H148 -1.26 2.78 19.16; H149 -1.73 1.62 17.92; H150 -2.63 3.11 18.11; C151 1.22 0.83 16.84; C152 2.61 0.27 17.20; H153 0.86 0.34 15.94; H154 0.47 0.46 17.57; H155 3.41 0.80 16.69; H156 2.70 -0.79 16.95; H157 2.81 0.36 18.27", "saddle 2": "Zr17 1.13 2.68 14.81; F49 -0.52 1.41 14.51; F61 -0.07 4.39 14.41; F70 2.33 1.03 14.41; F73 2.63 4.11 14.34; F77 0.81 2.73 12.70; F112 2.63 2.61 16.37; Al136 2.29 1.78 17.87; C137 2.54 2.97 19.39; C138 2.58 4.47 19.09; H139 3.49 2.66 19.85; H140 1.79 2.75 20.16; H141 1.61 4.84 18.75; H142 3.30 4.71 18.30; H143 2.86 5.05 19.97; C144 -0.05 2.80 16.75; C145 -0.39 1.56 17.60; H146 -1.00 3.15 16.32; H147 0.30 3.63 17.38; H148 0.32 1.33 18.42; H149 -0.48 0.66 17.00; H150 -1.33 1.70 18.14; C151 2.60 -0.11 17.58; C152 4.09 -0.42 17.34; H153 2.02 -0.45 16.71; H154 2.23 -0.71 18.42; H155 4.53 0.20 16.55; H156 4.25 -1.47 17.07; H157 4.69 -0.22 18.24", "the path's end": "Zr17 1.12 2.69 14.80; F49 -0.51 1.42 14.54; F61 -0.07 4.41 14.35; F70 2.32 0.99 14.39; F73 2.65 4.09 14.38; F77 0.82 2.76 12.69; F112 2.57 2.46 16.41; Al136 2.79 1.51 17.85; C137 3.39 2.64 19.30; C138 2.98 4.11 19.18; H139 4.49 2.56 19.35; H140 3.05 2.22 20.26; H141 1.90 4.23 19.21; H142 3.33 4.56 18.24; H143 3.39 4.72 20.00; C144 -0.02 3.04 16.69; C145 0.11 1.88 17.68; H146 -1.06 3.17 16.39; H147 0.32 3.99 17.13; H148 0.87 2.10 18.46; H149 0.32 0.91 17.21; H150 -0.79 1.72 18.27; C151 2.91 -0.40 17.52; C152 4.36 -0.90 17.46; H153 2.38 -0.66 16.60; H154 2.37 -0.94 18.32; H155 4.95 -0.37 16.71; H156 4.41 -1.96 17.22; H157 4.88 -0.76 18.41", "the deeper bound state": "Zr17 1.12 2.67 14.85; F49 -0.57 1.43 14.54; F61 -0.07 4.41 14.38; F63 4.69 1.46 14.86; F70 2.27 0.92 14.40; F73 2.66 4.09 14.32; F77 0.79 2.73 12.71; F112 2.71 2.53 16.29; Al136 4.40 2.06 16.59; C137 5.60 3.57 16.85; C138 7.06 3.21 16.54; H139 5.53 3.86 17.91; H140 5.32 4.47 16.31; H141 7.43 2.39 17.16; H142 7.75 4.05 16.68; H143 7.19 2.86 15.51; C144 0.04 2.95 16.73; C145 0.13 1.68 17.57; H146 -1.00 3.20 16.51; H147 0.50 3.81 17.25; H148 1.14 1.49 17.93; H149 -0.20 0.80 17.01; H150 -0.53 1.73 18.45; C151 4.38 0.54 17.81; C152 3.77 -0.78 17.34; H153 3.83 0.91 18.69; H154 5.40 0.37 18.18; H155 4.42 -1.28 16.62; H156 2.80 -0.66 16.86; H157 3.63 -1.49 18.16"}, "notes_on_the_results": {"doubts": ["The highest saddle lies 0.9 eV above the top of the potential's best path. Either the potential is that far off here, or DFT has lost a lower route."]}, "run_times": ["search for a molecule's low forms with the learned potential OrbMol-v2, 2 runs (16 to 22 atoms): 86 to 101 s each on 8 vCPUs (AMD EPYC).", "search for the step's paths with the learned potential PET-MAD and D3(BJ) (157 atoms): 14,920 s on 16 vCPUs (AMD EPYC).", "r²SCAN+rVV10 relaxation, with the learned potential PET-MAD choosing the steps, 13 runs (135 to 157 atoms): 48 to 785 s each on 16 vCPUs (AMD EPYC, Intel Xeon, Intel Xeon 6975P-C).", "r²SCAN+rVV10 single point, with a search for lower electronic states, 19 runs (135 to 157 atoms): 111 to 374 s each on 16 vCPUs (AMD EPYC, AMD EPYC 9755, Intel Xeon, Intel Xeon 6975P-C).", "r²SCAN+rVV10 relaxation of a molecule in the DFT code, with the learned potential PET-MAD choosing the steps, 3 runs (16 to 22 atoms): 37 to 105 s each on 8 vCPUs (AMD EPYC, AMD EPYC 9755, Intel Xeon).", "r²SCAN+rVV10 single point of a molecule in the DFT code, with a search for lower electronic states, 5 runs (16 to 22 atoms): 48 to 114 s each on 8 vCPUs (AMD EPYC, AMD EPYC 9755, Intel Xeon).", "r²SCAN+rVV10 search for saddles and their ends in the DFT code, with the learned potential PET-MAD choosing the steps (157 atoms): 3,883 s on 16 vCPUs (AMD EPYC).", "rev-vdW-DF2 single point of a molecule in the DFT code, with a search for lower electronic states, 4 runs (16 to 22 atoms): 55 to 99 s each on 8 vCPUs (AMD EPYC, Intel Xeon).", "RPBE single point of a molecule in the DFT code, with a search for lower electronic states, 4 runs (16 to 22 atoms): 22 to 29 s each on 8 vCPUs (AMD EPYC, Intel Xeon).", "HSE06-D3(BJ) single point of a molecule in the DFT code, with a search for lower electronic states (22 atoms): 39 s on 16 vCPUs (AMD EPYC).", "ωB97M-V single point of a molecule in the DFT code, with a search for lower electronic states (22 atoms): 91 s on 16 vCPUs (AMD EPYC).", "HSE06-D3(BJ) single point of a molecule in the DFT code, with a search for lower electronic states (16 atoms): 125 s on 8 vCPUs (Intel Xeon).", "ωB97M-V single point of a molecule in the DFT code, with a search for lower electronic states (16 atoms): 188 s on 8 vCPUs (Intel Xeon).", "rev-vdW-DF2 single point, with a search for lower electronic states, 4 runs (135 to 157 atoms): 48 to 199 s each on 16 vCPUs (AMD EPYC, Intel Xeon, Intel Xeon 6975P-C).", "RPBE single point, with a search for lower electronic states, 4 runs (135 to 157 atoms): 36 to 173 s each on 16 vCPUs (AMD EPYC, AMD EPYC 9755).", "HSE06-D3(BJ) single point, with a search for lower electronic states (135 atoms): 883 s on 16 vCPUs (Intel Xeon).", "ωB97M-V single point, with a search for lower electronic states (135 atoms): 2,100 s on 16 vCPUs (AMD EPYC).", "rev-vdW-DF2 single points on 5 structures in the DFT code, with a search for lower electronic states (157 atoms): 458 s on 16 vCPUs (AMD EPYC).", "RPBE single points on 5 structures in the DFT code, with a search for lower electronic states (157 atoms): 288 s on 16 vCPUs (AMD EPYC).", "HSE06-D3(BJ) single points on 5 structures in the DFT code, with a search for lower electronic states (157 atoms): 139 s on one H100.", "ωB97M-V single points on 5 structures in the DFT code, with a search for lower electronic states (157 atoms): 314 s on one H100.", "r²SCAN+rVV10 force constants by finite differences in the DFT code, 6 runs (135 to 157 atoms): 1,124 to 2,223 s each on 16 vCPUs (AMD EPYC, Intel Xeon, Intel Xeon 6975P-C).", "r²SCAN+rVV10 force constants by finite differences in the DFT code, 2 runs (16 to 22 atoms): 202 to 553 s each on 8 vCPUs (Intel Xeon).", "search for bound states with the learned potential PET-MAD and D3(BJ) (157 atoms): 594 s on 16 vCPUs (AMD EPYC).", "HSE06-D3(BJ) single point, with a search for lower electronic states (157 atoms): 43 s on one H100.", "ωB97M-V single point, with a search for lower electronic states, 2 runs (135 to 157 atoms): 58 to 77 s each on one H100.", "HSE06-D3(BJ) single point, with a search for lower electronic states, 2 runs (135 to 141 atoms): 21 to 27 s each on one H200.", "search for low forms with the learned potential PET-MAD and D3(BJ) (141 atoms): 2,637 s on 16 vCPUs (AMD EPYC).", "ωB97M-V single point, with a search for lower electronic states (141 atoms): 85 s on one H200.", "r²SCAN+rVV10 relaxation of a molecule in the DFT code, with the learned potential OrbMol-v2 choosing the steps, 2 runs (16 to 22 atoms): 45 to 56 s each on 16 vCPUs (AMD EPYC).", "HSE06-D3(BJ) single point of a molecule in the DFT code, with a search for lower electronic states, 2 runs (16 to 22 atoms): 11 to 19 s each on one H200.", "ωB97M-V single point of a molecule in the DFT code, with a search for lower electronic states, 2 runs (16 to 22 atoms): 24 to 29 s each on one H200."]}